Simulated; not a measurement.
{"formula": "BaAu3", "space_group": "R-3m", "property": "electric field gradients and quadrupole couplings", "method": {"name": "r²SCAN", "program": "dft", "known_error": "These runs use's own PAW data, which differ from the ground state's."}, "notes": ["The gradients are for atoms at rest. Vzz is the tensor's principal value of largest size. A coupling is the size of eQVzz/h, for the isotope's tabulated quadrupole moment Q (Stone, IAEA, INDC(NDS)-0833, 2021). A site's number counts its element's sites in the structure's order.", "Spin–orbit coupling is left out, which can move the gradients at and beside Au. In our tests it moved some heavy elements' by next to nothing, and Bi's in Bi₂Se₃ by over half."], "caution": "Some of these results are doubtful; see the notes after them.", "values": {"sites": {"Ba": {"Vzz_1e21_V_per_m2": -7.64, "asymmetry": 0.0, "isotope": "137Ba", "quadrupole_coupling_size_MHz": 43.6, "highest_NQR_line_MHz": 21.8}, "Au1": {"Vzz_1e21_V_per_m2": 25.2, "asymmetry": 0.0, "Vzz_axis": "along c", "isotope": "197Au", "quadrupole_coupling_size_MHz": 333, "highest_NQR_line_MHz": 167}, "Au2": {"Vzz_1e21_V_per_m2": 25.4, "asymmetry": 0.0, "Vzz_axis": "along c", "isotope": "197Au", "quadrupole_coupling_size_MHz": 336, "highest_NQR_line_MHz": 168}}}, "structure": {"cell": {"a": 4.739, "c": 16.215}, "sites": [["Ba", "3a", 0, 0, 0], ["Au", "3b", 0, 0, 0.5], ["Au", "6c", 0, 0, 0.2053]], "relaxed_in": "r²SCAN", "starting_structure": "a calculated one from the Alexandria database"}, "ground_state": {"method": "r²SCAN", "program": "dft", "energy_above_hull_meV_per_atom": 47, "magnetic_order": "none"}, "notes_on_the_results": {"notes": ["By Löwdin's projections in the DFT code, Au1's d orbitals hold 9.77 electrons, and dxy + dx²−y² − (dxz + dyz)/2 − dz² is −0.02, with z along the axis of Vzz; Au2's d orbitals hold 9.74 electrons, and dxy + dx²−y² − (dxz + dyz)/2 − dz² is −0.02, with z along the axis of Vzz. These counts move charge from anions to cations, so they compare only between sites with like neighbours, and to about 0.03 electron. A positive imbalance makes Vzz more positive, but uneven p orbitals, which aren't counted, often outweigh it.", "The gradient at Au1 and Au2 is less sure than the known error says. Those of linear gold(I) were 11 to 38% too small, and those of square-planar gold(III) up to 1.9 mm/s off, most of all where the measured one is near zero.", "At Ba, a coarser mesh of k-points may change the gradient by up to a quarter, or by 0.04 × 10²¹ V/m² where it is small.", "The remaining notes are on the crystal's structure and ground state.", "Another structure of this formula, one from Alexandria in space group Pnma, lies 18 meV per atom below the crystal."]}, "run_times": {"this_property": ["r²SCAN single point with electric field gradients (4 atoms, 12,348 k-points): 2.6 min on 4 vCPUs (Intel Xeon).", "r²SCAN single point with electric field gradients on a coarser k-mesh as a check (4 atoms, 4,500 k-points): 74 s on 4 vCPUs (Intel Xeon).", "r²SCAN single point (4 atoms, 1,960 k-points): 30 s on 4 vCPUs (Intel Xeon).", "Together these used 17 vCPU-minutes."]}}